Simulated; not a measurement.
{"formula": "Ta3Al2C", "space_group": "P4_132", "property": "vacancy", "of": {"defect": "Al vacancy", "charge": 0}, "method": {"name": "r²SCAN supercell, relaxed in a fixed cell", "program": "dft", "known_error": "In 25 pure metals the vacancy's energy was 0.3 eV from the measured one on average and up to 1.1 eV off; no alloy or metallic compound was checked, and of magnetic compounds only two oxides, whose O vacancies were 0.3 and 0.9 eV too high."}, "notes": ["It is in a supercell of 48 atoms that repeats every 10.0 Å.", "In the compound the chemical potential of Al is at most its element's, and wherever it is lower, the vacancy costs less by as much.", "The values leave out spin–orbit coupling."], "values": {"formation_energy_with_its_atom_put_in_its_element_eV": 2.48, "the_same_with_no_atom_moved_eV": 2.99, "element_as": "fcc Al (space group Fm-3m)", "change_of_net_moment_muB": 0.0}, "structure": {"cell": {"a": 7.059}, "sites": [["Ta", "12d", 0.125, 0.2049, 0.4549], ["Al", "8c", 0.0704, 0.0704, 0.0704], ["C", "4a", 0.375, 0.375, 0.375]], "relaxed_in": "r²SCAN", "starting_structure": "a calculated one from the Materials Project"}, "ground_state": {"method": "r²SCAN", "program": "dft", "energy_above_hull_meV_per_atom": 0, "magnetic_order": "none"}, "notes_on_the_results": {"notes": ["Relaxing moves the nearest atoms: 3 Al by 0.29 Å inwards on average; 9 Ta by 0.03 Å outwards on average.", "A learned potential (PET-OMat) gave DFT its first guess, and found no other low minimum by pushing the atoms around this vacancy."]}, "run_times": {"this_property": ["The learned potential PET-OMat, relaxations of a supercell with a vacancy (47 atoms, 1 defect position): 20 s on 16 vCPUs (Intel Xeon).", "r²SCAN relaxation in a fixed cell, 2 runs (3×3×3 k-mesh, 4 steps): 17 s (48 atoms) and 21 s (47 atoms) on 16 vCPUs (AMD EPYC).", "r²SCAN single point, 5 runs: from 10 s (47 atoms, 3×3×3 k-mesh) to 59 s (47 atoms, 6×6×6 k-mesh) on 16 vCPUs (AMD EPYC), summing to 2.2 min.", "r²SCAN single point (24 atoms, 54 k-points): 13 s on 4 vCPUs (AMD EPYC).", "Together these used 51 vCPU-minutes.", "Its runs, timed or not, include those on the perfect crystal, but not any shared ones behind its element's energy."]}}